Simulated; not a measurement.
{"formula": "PrRu4Sb12", "space_group": "Im-3", "property": "optical response and colour of a metal", "method": {"name": "r²SCAN", "program": "our DFT code", "known_error": "In our tests on 21 metals, its reflectance near 633 nm missed the measured one by 4 percentage points in the median, but by 19 to 28 in copper, TiN and AuAl₂, and in an earlier test by 38 in VN."}, "notes": ["The spectrum is that of independent particles, without local fields or spin–orbit coupling. The free electrons' damping isn't calculated, but taken as 0.1 eV. The transitions between bands are smeared by 0.1 eV, and their lifetimes, which would smooth peaks and dips, are left out.", "A reflectance is a flat surface's at normal incidence, and the colour is that of its mirror reflection in daylight. They and ε are means over polarisations. The film is free-standing and has that mean ε, and the sunlight is AM1.5G. The sphere is far smaller than the wavelength, and a value for a range is a mean over photon energy.", "The 4f electrons of Pr are held in the core, so every transition from or to them is missing.", "The lowest plasmon is taken as the first energy at which ε₁ rises through zero with an ε₂ under 2, or under 5 if that zero is sharp. The strongest peak of energy loss can lie far higher. Over 8 eV ε₁ often grazes zero, so the plasmon can be many eV wide, and another zero could have counted. Its energy hasn't been tested against measurement.", "The remaining notes are on the crystal's structure and ground state.", "Pr is calculated as trivalent, with its 4f electrons held in the core, so their moment and levels are left out. Its PAW file is pslibrary's, regenerated with an added f projector that was set by agreement with VASP.", "The ground state's values with spin–orbit coupling are our DFT code's without it, plus the changes that VASP finds in r²SCAN, since our DFT code can't add it with our PAW files that hold 4f electrons in the core."], "values": {"unscreened_plasma_energy_of_free_electrons_eV": 1.76, "lowest_plasmon_eV": 16.22, "interband_onset_eV": null, "reflectance_percent": {"450 nm": 54, "550 nm": 50, "633 nm": 49, "650 nm": 49}, "permittivity_at_633_nm": {"ε1": 17, "ε2": 19}, "interband_ε2": {"0.5 eV": 11, "0.75 eV": 3.5, "1 eV": 7.2, "1.25 eV": 24, "1.5 eV": 17, "2 eV": 19, "3 eV": 24, "5 eV": 12}, "colour_CIELAB": {"L*": 76, "a*": -1, "b*": -4, "C*": 4}, "sunlight_absorbed_by_an_opaque_piece_percent": 50, "daylight_through_a_10_nm_film_percent": 19, "absorption_of_a_small_sphere_in_water_um2_per_um3": {"400 to 700 nm": 7.3, "700 to 1350 nm": 2.4}, "mean_interband_ε2_from_800_to_2500_nm": 12}, "structure": {"cell": {"a": 9.334}, "sites": [["Pr", "2a", 0, 0, 0], ["Ru", "8c", 0.25, 0.25, 0.25], ["Sb", "24g", 0, 0.1579, 0.341]], "relaxed_in": "r²SCAN", "starting_structure": "a calculated one from the Open Quantum Materials Database"}, "ground_state": {"method": "r²SCAN", "program": "our DFT code", "energy_above_hull_meV_per_atom": 0, "magnetic_order_without_4f_moments": "none"}, "notes_on_the_results": {"notes": ["The mean ε₁ first rises through zero at 0.48 eV, but with an ε₂ of 15 that is too damped to count as a plasmon. The lowest zero that is sharp, or has little loss, is the plasmon at 16.22 eV.", "Up to 8 eV, the mean ε₂ of the transitions between bands has local peaks of 23 at 1.3 eV and 27 at 2.7 eV. It is already over 1 at 0.3 eV, the lowest energy that is looked at, so no onset is given. A clear window, in which it stays under 1 just above the plasmon, is looked for only where the plasmon lies under 5 eV.", "The absorption of a small sphere of it in water has no strong, clear peak between 0.5 and 5 eV, but rises to 45 μm² per μm³ by 5 eV. The sphere's plasmon needs ε₁ near −3.5 and a small ε₂."]}, "run_times": {"this_property": ["Our DFT code, r²SCAN single point with independent-particle optics (17 atoms, 6×6×6 k-mesh, 266 bands, k·p interpolation between the k-points): 2.4 min on 4 vCPUs (AMD EPYC)."]}}